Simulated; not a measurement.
{"material": "amorphous SiO₂/largely crystalline HfO₂ with an oxide layer of 50% Ho and 50% Tl", "family": "dipole layers between amorphous silica and largely crystalline hafnia", "design": {"dopant": "Ho", "codopant": "Tl", "share": 50}, "added_cations_1e14_per_cm2": {"Ho": 3.63, "Tl": 3.63}, "method": "Learned potentials made this structure. NEP89 quenched the two films, and PET-MAD relaxed them, and then, with every mass set to 25 u, melted the middle of the stack at 5000 K, held it at 3200 K for 4.5 ps, cooled it to 1400 K in 9 ps and then to 100 K, and relaxed it. r²SCAN in our DFT code at 500 eV (PAW, Γ point, dipole correction) then relaxed it for up to 12 steps, towards 0.12 eV/Å. Atoms tagged 0 stayed where the potentials put them, and those tagged 2 moved as one body. The undoped stacks' and crystalline oxides' values were calculated beforehand in our DFT code, with the same PAW files. A threshold shift is the vacuum step of a blank, which is the same stack with a layer of HfO₂, less this stack's. The learned potential is poor for open 4f shells, so it melted Y in place of Ho, and only the DFT relaxation tells the two apart. There Ho is trivalent, with its 4f electrons held in the core, so their levels are left out of the gap.", "check_against_measurements": "This method missed its check: for six elements, differences between mean shifts were 0.32 V off, where 0.25 was allowed and predicting no change gives 0.44. That supports a large change's direction, and not its size. The other quantities are unchecked. No measured shift was compared for Ho. No measured shift was compared for Tl.", "limits": "There is no silicon channel, gate metal or fixed charge, and the layer was put at the interface by hand. The potentials have no explicit long-range electrostatics. PET-MAD's energies favour large dipoles more than r²SCAN's do, so it probably exaggerates differences between layers. The slab's free faces can set its gap. The melt's height is fixed by an assumed volume for each oxide, which the added thickness mostly repeats.", "note": "This is one small glass. Its step scatters from glass to glass by 0.6 to 1.2 V, depending on the layer, so only the mean of many is a prediction. A state's shares are as our DFT code divides it among the atoms, and another division would give other shares.", "caution": "Some of these results are doubtful; see the notes after them.", "zero_of_the_shifts": "The blank only adds HfO₂ to HfO₂, which should shift nothing, yet its vacuum step lies 0.26 ± 0.05 V from that of the stack with no layer, for an unknown cause. So the zero of these shifts is unsure by about that much, and those from the blank were mostly more negative than the measured ones.", "threshold_shift_of_all_cells_V": {"mean": -0.807, "standard_error": 0.076, "cells": 126, "mean_from_the_stack_with_no_layer": -0.536}, "r2SCAN": {"vacuum_step_hafnia_less_silica_eV": -1.903, "slab_gap_eV": 2.873, "highest_filled_state_shares": {"O": 0.87, "Si": 0.03, "Hf": 0.0, "Tl": 0.09, "Ho": 0.0}, "lowest_empty_state_shares": {"O": 0.3, "Si": 0.01, "Hf": 0.03, "Tl": 0.58, "Ho": 0.08}, "threshold_shift_V": 0.223, "largest_force_left_eV_per_angstrom": 0.107, "dopants": {"Ho": {"effective_coordination_number": 5.91, "oxygen_bond_angstrom": 2.242, "share_of_its_oxygens_on_Si": 0.43, "share_of_its_oxygens_on_Hf": 0.71}, "Tl": {"effective_coordination_number": 2.47, "oxygen_bond_angstrom": 2.517, "share_of_its_oxygens_on_Si": 0.64, "share_of_its_oxygens_on_Hf": 0.45}}, "Si_O_Si_bridges": 43, "oxygens_on_one_Si": 10, "O_O_bonds": 0}, "structure_from_the_learned_potentials": {"cell_angstrom": [10.5, 10.5, 29.0], "elements": "O O Si O O Si O Si Si O O O Si O O O O O O O O O O Si O O O O O Si Si O Si Si O O O O Si O O O O Si Si O Si Si Si O O Si Si O Si O O O Si O O O Si O Si O O Si O O O Si O O Hf O O O Hf O Hf O O O O O O Hf O O Hf O O O O O Hf O Hf O Hf O Hf O Hf Hf O Hf Hf Hf O Hf O O Hf O O Hf O Hf O Hf O O O O O O O O Hf Hf O Hf O O O O Hf O Hf O O O O O Tl Ho Tl O Ho Ho O O Tl O O Ho O Tl", "tags": "1011100100000111101111000110011001011110001000101000001011010010000110101212212112111221121111211222112222122221212121221122122111121112222112121111111111111111", "positions_angstrom": [[7.224, 9.386, 11.146], [4.267, 9.809, 8.689], [3.796, 1.464, 11.193], [9.661, 6.294, 12.887], [1.899, 3.977, 9.254], [1.011, 0.326, 6.642], [6.202, 9.382, 6.768], [6.617, 0.332, 11.638], [4.406, 6.244, 7.11], [1.91, 1.123, 5.54], [3.037, 5.492, 7.501], [6.726, 3.792, 5.081], [10.164, 8.204, 6.529], [1.077, 6.423, 9.858], [8.491, 4.116, 11.389], [1.523, 7.454, 12.264], [6.336, 0.211, 13.205], [7.624, 4.59, 7.499], [2.547, 8.521, 10.085], [3.35, 8.874, 14.566], [3.479, 1.33, 12.741], [2.664, 0.669, 10.278], [8.337, 10.475, 7.759], [10.288, 6.881, 9.07], [7.386, 8.302, 8.807], [3.748, 3.09, 10.814], [9.543, 9.812, 10.151], [5.408, 3.419, 7.362], [9.9, 5.67, 8.064], [2.152, 7.117, 10.808], [3.958, 7.54, 15.285], [10.489, 1.35, 7.347], [3.357, 1.663, 6.067], [2.575, 4.225, 10.692], [8.288, 2.269, 6.427], [0.546, 8.001, 14.679], [5.249, 0.808, 10.846], [1.518, 3.971, 11.904], [8.367, 8.742, 10.104], [9.252, 4.658, 5.577], [2.946, 2.609, 7.348], [0.332, 9.541, 5.916], [5.41, 7.862, 15.945], [2.288, 4.052, 7.676], [7.985, 3.82, 6.109], [8.599, 2.178, 9.063], [7.886, 2.918, 10.383], [4.647, 9.438, 7.148], [2.756, 9.925, 9.229], [0.233, 6.815, 5.894], [1.908, 10.267, 7.866], [6.268, 4.406, 8.352], [8.918, 1.454, 7.665], [4.84, 5.424, 5.744], [0.576, 6.909, 13.483], [10.433, 8.205, 8.143], [3.17, 5.784, 10.926], [6.573, 3.72, 9.781], [7.622, 9.087, 7.422], [9.14, 7.251, 10.201], [4.16, 0.255, 6.295], [5.475, 5.844, 8.319], [8.81, 4.842, 12.876], [4.175, 7.852, 6.901], [10.364, 5.351, 6.532], [8.543, 8.26, 6.369], [1.026, 4.237, 6.675], [1.006, 3.979, 13.447], [1.771, 2.982, 14.418], [4.233, 2.712, 5.151], [7.609, 1.645, 11.36], [5.255, 3.833, 5.766], [0.452, 0.38, 15.797], [6.719, 0.609, 23.859], [6.93, 2.174, 19.732], [6.722, 4.108, 23.869], [1.468, 0.607, 23.86], [7.983, 7.912, 19.353], [2.763, 9.349, 23.491], [0.236, 7.567, 20.192], [6.879, 5.98, 19.71], [9.489, 2.357, 22.1], [5.547, 0.654, 20.319], [0.612, 2.243, 18.169], [5.542, 0.835, 16.044], [9.16, 7.609, 23.912], [6.767, 5.855, 21.907], [4.184, 3.795, 18.616], [5.803, 4.163, 20.147], [6.764, 9.359, 21.902], [1.851, 5.846, 19.805], [0.762, 0.512, 20.269], [3.31, 5.648, 18.295], [5.604, 7.546, 20.228], [6.768, 2.365, 21.905], [0.651, 5.862, 18.113], [9.926, 3.975, 18.265], [1.516, 5.853, 21.907], [2.766, 2.353, 23.493], [6.72, 7.61, 23.861], [6.807, 9.514, 19.813], [0.436, 8.814, 17.82], [8.015, 9.355, 23.486], [4.236, 9.351, 22.1], [0.102, 0.607, 22.386], [8.016, 2.355, 23.49], [5.577, 9.533, 18.234], [8.016, 5.856, 23.492], [2.764, 5.851, 23.495], [0.101, 7.606, 22.386], [3.909, 7.603, 23.917], [4.472, 0.639, 17.695], [3.914, 4.101, 23.919], [5.644, 2.357, 18.169], [5.35, 7.603, 22.39], [0.214, 3.93, 16.388], [4.238, 5.853, 22.107], [1.4, 2.154, 16.234], [1.467, 7.603, 23.862], [0.104, 4.106, 22.39], [8.586, 7.166, 16.556], [1.455, 9.18, 19.649], [9.16, 0.603, 23.911], [9.487, 9.357, 22.094], [2.878, 4.054, 20.135], [3.908, 0.598, 23.913], [1.518, 2.363, 21.906], [2.846, 9.641, 18.149], [0.342, 4.05, 20.156], [2.779, 7.642, 19.917], [1.728, 9.397, 16.23], [5.355, 4.105, 22.394], [8.246, 3.007, 18.471], [1.641, 2.311, 19.867], [3.327, 1.848, 18.97], [4.24, 2.356, 22.106], [1.514, 9.354, 21.903], [9.163, 4.104, 23.913], [5.349, 0.603, 22.387], [8.704, 5.531, 18.981], [9.567, 7.306, 18.287], [1.471, 4.106, 23.868], [2.942, 0.644, 16.16], [9.488, 5.856, 22.103], [5.971, 5.829, 17.924], [7.54, 5.094, 13.867], [5.101, 4.488, 12.961], [4.478, 0.261, 14.283], [8.859, 9.294, 14.925], [3.015, 3.433, 16.918], [6.83, 6.219, 15.896], [4.324, 7.68, 18.317], [8.025, 0.508, 19.565], [2.807, 7.497, 16.505], [7.616, 1.962, 15.969], [9.901, 3.768, 13.48], [1.3, 5.516, 14.062], [2.078, 5.319, 16.301], [4.048, 6.013, 14.782], [0.008, 0.452, 11.819]]}, "structure_after_r2SCAN": {"cell_angstrom": [10.5, 10.5, 29.0], "elements": "O O Si O O Si O Si Si O O O Si O O O O O O O O O O Si O O O O O Si Si O Si Si O O O O Si O O O O Si Si O Si Si Si O O Si Si O Si O O O Si O O O Si O Si O O Si O O O Si O O Hf O O O Hf O Hf O O O O O O Hf O O Hf O O O O O Hf O Hf O Hf O Hf O Hf Hf O Hf Hf Hf O Hf O O Hf O O Hf O Hf O Hf O O O O O O O O Hf Hf O Hf O O O O Hf O Hf O O O O O Tl Ho Tl O Ho Ho O O Tl O O Ho O Tl", "tags": "1011100100000111101111000110011001011110001000101000001011010010000110101212212112111221121111211222112222122221212121221122122111121112222112121111111111111111", "positions_angstrom": [[7.239, 9.346, 11.13], [4.267, 9.809, 8.689], [3.807, 1.287, 11.221], [9.765, 6.038, 12.822], [1.962, 3.89, 9.25], [1.011, 0.326, 6.642], [6.202, 9.382, 6.768], [6.659, 0.307, 11.583], [4.406, 6.244, 7.11], [1.91, 1.123, 5.54], [3.037, 5.492, 7.501], [6.726, 3.792, 5.081], [10.164, 8.204, 6.529], [1.102, 6.379, 9.784], [8.625, 4.031, 11.254], [1.605, 7.217, 12.215], [6.433, 0.201, 13.157], [7.624, 4.59, 7.499], [2.587, 8.433, 10.059], [3.598, 8.138, 14.254], [3.564, 0.94, 12.753], [2.649, 0.577, 10.288], [8.337, 10.475, 7.759], [10.288, 6.881, 9.07], [7.386, 8.302, 8.807], [3.767, 2.937, 10.936], [9.541, 9.812, 10.134], [5.408, 3.419, 7.362], [9.9, 5.67, 8.064], [2.221, 6.985, 10.737], [4.133, 6.776, 14.966], [10.489, 1.35, 7.347], [3.357, 1.663, 6.067], [2.649, 4.115, 10.679], [8.288, 2.269, 6.427], [0.702, 7.665, 14.605], [5.274, 0.716, 10.798], [1.505, 3.863, 11.792], [8.381, 8.725, 10.093], [9.252, 4.658, 5.577], [2.946, 2.609, 7.348], [0.332, 9.541, 5.916], [5.603, 7.01, 15.614], [2.288, 4.052, 7.676], [7.985, 3.82, 6.109], [8.599, 2.178, 9.063], [7.881, 2.896, 10.335], [4.647, 9.438, 7.148], [2.75, 9.856, 9.216], [0.233, 6.815, 5.894], [1.908, 10.267, 7.866], [6.268, 4.406, 8.352], [8.918, 1.454, 7.665], [4.84, 5.424, 5.744], [0.694, 6.592, 13.408], [10.433, 8.205, 8.143], [3.235, 5.665, 10.834], [6.56, 3.706, 9.777], [7.622, 9.087, 7.422], [9.162, 7.25, 10.211], [4.16, 0.255, 6.295], [5.475, 5.844, 8.319], [8.945, 4.589, 12.773], [4.175, 7.852, 6.901], [10.364, 5.351, 6.532], [8.543, 8.26, 6.369], [1.026, 4.237, 6.675], [1.087, 3.694, 13.342], [2.002, 2.693, 14.177], [4.233, 2.712, 5.151], [7.597, 1.639, 11.322], [5.255, 3.833, 5.766], [0.76, -0.247, 15.512], [7.13, -0.289, 23.521], [7.304, 1.274, 19.392], [7.133, 3.21, 23.531], [1.879, -0.291, 23.522], [8.425, 6.998, 19.218], [3.175, 8.451, 23.153], [0.658, 6.696, 19.884], [7.251, 5.116, 19.382], [9.9, 1.458, 21.762], [5.895, -0.263, 19.949], [1.056, 1.462, 17.806], [5.836, -0.135, 15.778], [9.572, 6.71, 23.574], [7.178, 4.957, 21.57], [4.561, 2.946, 18.264], [6.184, 3.284, 19.807], [7.175, 8.46, 21.564], [2.242, 4.998, 19.472], [1.164, -0.34, 19.938], [3.677, 4.804, 17.941], [5.973, 6.656, 19.893], [7.179, 1.467, 21.568], [1.018, 5.062, 17.811], [10.271, 3.143, 17.967], [1.927, 4.955, 21.57], [3.177, 1.454, 23.156], [7.131, 6.712, 23.523], [7.198, 8.6, 19.478], [0.796, 8.088, 17.596], [8.426, 8.457, 23.148], [4.647, 8.453, 21.762], [0.513, -0.292, 22.048], [8.428, 1.456, 23.152], [6.014, 8.59, 17.884], [8.427, 4.957, 23.155], [3.176, 4.952, 23.157], [0.512, 6.707, 22.049], [4.32, 6.704, 23.58], [4.864, -0.27, 17.473], [4.325, 3.203, 23.582], [6.032, 1.498, 17.814], [5.761, 6.705, 22.052], [0.49, 3.172, 16.108], [4.65, 4.955, 21.769], [1.752, 1.48, 15.87], [1.879, 6.704, 23.525], [0.516, 3.208, 22.052], [8.943, 6.715, 16.348], [1.889, 8.336, 19.36], [9.572, -0.295, 23.573], [9.898, 8.459, 21.756], [3.257, 3.208, 19.79], [4.32, -0.301, 23.575], [1.93, 1.464, 21.568], [3.283, 8.824, 17.923], [0.712, 3.194, 19.843], [3.187, 6.765, 19.598], [1.974, 8.694, 15.971], [5.766, 3.207, 22.056], [8.654, 2.123, 18.249], [2.026, 1.466, 19.525], [3.723, 1.034, 18.647], [4.652, 1.457, 21.768], [1.925, 8.456, 21.566], [9.575, 3.206, 23.576], [5.761, -0.295, 22.05], [9.01, 4.707, 18.451], [9.972, 6.515, 18.035], [1.882, 3.207, 23.53], [3.246, -0.103, 15.914], [9.9, 4.958, 21.766], [6.318, 5.064, 17.616], [7.678, 4.742, 13.758], [5.252, 3.467, 13.279], [4.598, -0.411, 14.074], [9.039, 9.012, 15.087], [3.419, 2.648, 16.536], [7.259, 5.67, 15.709], [4.673, 6.816, 17.977], [8.386, -0.398, 19.207], [3.039, 6.767, 16.235], [7.468, 1.515, 15.451], [9.987, 3.456, 13.36], [1.336, 5.196, 14.032], [2.418, 4.555, 16.007], [4.041, 5.26, 14.443], [0.026, 0.479, 11.765]]}, "notes_on_the_results": {"known_limit": "Where our DFT code holds a lanthanide's 4f shell in the core, it uses pslibrary's PAW files with an added f projector. That projector was set by agreement with VASP, so a repeat in VASP isn't wholly independent. "}, "run_times": ["melt and quench of 2 cells with the learned potential PET-MAD, 64 runs (160 atoms): 2,707 to 10,926 s each on 4 vCPUs (AMD EPYC, Intel Xeon).", "r²SCAN relaxation in our DFT code, 126 runs (160 atoms): 123 to 1,698 s each on 16 vCPUs (AMD EPYC, Intel Xeon).", "HSE06 single point in our DFT code, 4 runs (160 atoms): 469 to 783 s each on 16 vCPUs (AMD EPYC, Intel Xeon)."]}